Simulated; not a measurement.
{"formula": "Hf6Ni2S", "space_group": "C2/m", "property": "electric field gradients and quadrupole couplings", "method": {"name": "r²SCAN", "program": "our DFT code", "known_error": "In our tests on 74 crystals, 83 quadrupole couplings of various elements lay typically 10% from the measured ones, and within 25% four times in five, though small ones can be far off."}, "notes": ["The gradients are for atoms at rest. Vzz is the tensor's principal value of largest size. A coupling is the size of eQVzz/h, for the isotope's tabulated quadrupole moment Q (Stone, IAEA, INDC(NDS)-0833, 2021). A site's number counts its element's sites in the structure's order.", "Spin–orbit coupling is left out, which can move the gradients at and beside Hf. In our tests it moved some heavy elements' by next to nothing, and Bi's in Bi₂Se₃ by over half.", "The gradient at Ni is less sure than the known error says. In our repeats of gradients over 0.3 × 10²¹ V/m² that passed our other checks, our DFT code's and VASP's sizes differed by over a quarter at 17 of 48 sites of Ni and 12 of 44 of Ir, against 4% of all others."], "caution": "Some of these results are doubtful; see the notes after them.", "structure": {"cell": {"a": 11.166, "b": 3.367, "c": 8.957, "beta": 91.87}, "sites": [["Hf", "4i", 0.0727, 0, 0.2695], ["Hf", "4i", 0.3493, 0, 0.0779], ["Hf", "4i", 0.3611, 0, 0.4409], ["Ni", "4i", 0.245, 0, 0.7458], ["S", "2a", 0, 0, 0]], "relaxed_in": "r²SCAN", "starting_structure": "a calculated one from the Alexandria database"}, "values": {"sites": {"Hf1": {"Vzz_1e21_V_per_m2": 8.09, "asymmetry": 0.08, "isotope": "177Hf", "quadrupole_coupling_size_MHz": 659, "highest_NQR_line_MHz": 141}, "Hf2": {"Vzz_1e21_V_per_m2": 5.33, "asymmetry": 0.5, "isotope": "177Hf", "quadrupole_coupling_size_MHz": 435, "highest_NQR_line_MHz": 90.7}, "Hf3": {"Vzz_1e21_V_per_m2": -4.85, "asymmetry": 0.61, "isotope": "177Hf", "quadrupole_coupling_size_MHz": 395, "highest_NQR_line_MHz": 81.3}, "Ni": {"Vzz_1e21_V_per_m2": 6.37, "asymmetry": 0.26, "isotope": "61Ni", "quadrupole_coupling_size_MHz": 25.0, "highest_NQR_line_MHz": 12.6}, "S": {"Vzz_1e21_V_per_m2": -0.95, "asymmetry": 0.99, "isotope": "33S", "quadrupole_coupling_size_MHz": 1.59, "highest_NQR_line_MHz": 0.917}}}, "ground_state": {"method": "r²SCAN", "program": "our DFT code", "energy_above_hull_meV_per_atom": 51, "magnetic_order": "none"}, "notes_on_the_results": {"notes": ["By Löwdin's projections, S's p orbital along the axis of Vzz holds 1.50 electrons, and the two across it 1.50 each on average. These counts move charge from anions to cations, so they compare only between sites with like neighbours, and to about 0.03 electron. In our tests an imbalance of under 0.2 electron followed the gradient poorly.", "At Hf1, Hf2, Hf3 and Ni, a coarser mesh of k-points may change the gradient by up to a quarter, or by 0.04 × 10²¹ V/m² where it is small.", "Where the asymmetry is near 1, Vzz's sign and axis say little."]}, "run_times": {"this_property": ["Our DFT code, r²SCAN single point with electric field gradients, 2 runs (9 atoms): 22 s (1,176 k-points) and 1.9 min (2,430 k-points) on 16 vCPUs.", "Our DFT code, r²SCAN single point (9 atoms, 576 k-points): 33 s on 16 vCPUs (Intel Xeon).", "Together these used 44 vCPU-minutes."]}}